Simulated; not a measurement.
{"formula": "Na2BaNpF8", "space_group": "I-4m2", "property": "Mössbauer parameters", "of": {"nucleus": "237Np"}, "method": {"name": "r²SCAN", "program": "dft", "known_error": "In our tests its isomer shifts missed 6 measured ones by 6 mm/s on average, of a range of 92."}, "notes": ["The parameters are for atoms at rest. They are calculated with harder PAW data than usual. Velocities are for the γ ray of 59.54 keV. They are calculated without the U, on the structure and in the magnetic order that r²SCAN+U gave. The coupling is eQVzz, for the ground level's tabulated quadrupole moment Q of +3886 mb (Stone, IAEA, INDC(NDS)-0833, 2021).", "The isomer shift is against NpAl₂, from the density at the nucleus by a straight line that is fitted to the measured shifts of 6 sites. So few sites, of which only one is in a metal, make the known error itself unsure. The one of Np(VI) was missed by 16 mm/s when it was left out of the fit. We haven't compared this nucleus's calculated couplings with measured ones.", "Spin–orbit coupling is left out, which can move the gradients at and beside Np. In our tests it moved some heavy elements' by next to nothing, and Bi's in Bi₂Se₃ by over half.", "The gradients are those of the magnetic state, whose order, uneven filling of the orbitals or slight distortion can give a site a gradient or an asymmetry that the structure's symmetry forbids.", "The remaining notes are on the crystal's structure and ground state.", "The ground state's moments on neptunium are the spins alone, without the orbital moments that spin–orbit coupling brings. The real moments on neptunium, and their order, may be quite different, or they may vanish.", "With spin–orbit coupling a gap in r²SCAN+U is usually too narrow, so it needn't be nearer the real one than the gap without.", "r²SCAN+U can choose the wrong magnetic order, or give one to a crystal that really has none."], "caution": "The crystal's structure or ground state is in some doubt; see the notes after the results.", "values": {"sites": {"Np": {"isomer_shift_mm_per_s": -4, "quadrupole_coupling_mm_per_s": null}}}, "structure": {"cell": {"a": 5.659, "c": 11.604}, "sites": [["Na", "2a", 0, 0, 0], ["Na", "2c", 0, 0.5, 0.25], ["Ba", "2b", 0, 0, 0.5], ["Np", "2d", 0, 0.5, 0.75], ["F", "16j", 0.227, 0.2597, 0.863]], "relaxed_in": "r²SCAN+U (U = 1 eV on Np)", "starting_structure": "a calculated one from the Alexandria database"}, "ground_state": {"method": "r²SCAN+U", "program": "dft", "energy_above_hull_meV_per_atom": 24, "magnetic_order": "ferromagnetic", "kind_of_order_is_decided_in_this_method": false}, "notes_on_the_results": {"notes": ["At Np the calculation gives a quadrupole coupling eQVzz of +6.17 mm/s, from Vzz = +3.15 along c and η = 0, with Vzz in 10²¹ V/m².", "No quadrupole coupling is given as a value, since the f shell may be partly filled, and this calculation can't be relied on for which of its orbitals are filled.", "No hyperfine field is given, since at Np it usually comes mostly from the 5f electrons' orbital moment, which needs spin–orbit coupling.", "The remaining notes are on the crystal's structure and ground state.", "The magnetic order is undecided, since the lowest states are too close to rank with confidence.", "The electrons with a U may settle in several states, and this is the lowest that a search found in this cell."]}, "run_times": {"this_property": ["r²SCAN single point, 2 runs (12 atoms, spin-polarised): 33 s (75 k-points) and 87 s (200 k-points) on 4 vCPUs (Intel Xeon).", "r²SCAN single point with electric field gradients (12 atoms, 200 k-points, spin-polarised, 800 eV cutoff): 2.2 min on 4 vCPUs (Intel Xeon).", "Together these used 17 vCPU-minutes."]}}